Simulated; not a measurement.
{"material": "In(101) on MoB₂(01−12) (rhombohedral MoB₂ structure)", "family": "metal films on borides", "design": {"metal": "In(101)", "substrate": "MoB2(01-12)"}, "interface": "In(101) on MoB₂(01−12) (rhombohedral MoB₂ structure)", "metal_structure": "body-centred tetragonal", "model": "A clean film on a clean face, at 0 K. It is strained to a common cell with at least six of its atoms to a layer, and never to a smaller one or a multiple of that, even where the two lattices match, so it usually meets the face at many different sites. The work of adhesion is the work to part them, or twice the metal's surface energy if that is less. The contact angle follows from it by the Young–Dupré equation.", "method": "r²SCAN+rVV10 with PAW at 450 eV, in the DFT code. The learned potential PET-MAD searched for the face's reconstruction and the film's placing, and DFT relaxed the lowest that it found, with the ceramic's lower half held and the film's outer layers rigid. There is no dipole correction. Each material's crystal and surface energy, and an insulator's band edges, were calculated once beforehand, and aren't among this design's timed runs.", "check_against_measurements": {"summary": "The work of adhesion was compared with published wetting, mostly read at second hand (Samsonov 1973, Passerone 2006 and 2007, and others). Nearly all is of liquid drops, whose works were divided by 0.78, the median ratio of the liquids' measured tensions to the calculated surface energies. On 18 pairs, changes were 1.21 J/m² off, against 1.36 for predicting none. All 18 were calculated to wet fully, though 13 were measured at over 90°, perhaps on oxidised faces. Each value is then twice the metal's surface energy, whatever the substrate. With one disputed pair, Cu on TiB₂, the method is no better than predicting no change. The height is unchecked. Those pairs are all on TiB₂, ZrB₂ and HfB₂, so the other borides are unchecked, as are films of Sb, Bi and compounds.", "properties": {"work of adhesion": {"bar": "missed, with an error in a change of 1.21 J/m² where at most 0.45 was allowed, and 55% of signs right where 80% were needed", "least_change_taken_as_resolved": "1.3 J/m²"}}}, "work_of_adhesion_J_per_m2": 1.03, "work_to_part_J_per_m2": 2.43, "work_to_part_before_sides_relax_J_per_m2": 2.82, "work_to_part_by_PET_MAD_J_per_m2": 1.81, "given_back_as_sides_relax_J_per_m2": {"film": 0.25, "ceramic": 0.14}, "contact_angle_degrees": 0, "metal_surface_energy_J_per_m2": 0.52, "ceramic_surface_energy_mean_of_both_faces_J_per_m2": 3.27, "first_layer_above_highest_ceramic_atom_angstrom": 1.88, "first_layer_to_nearest_ceramic_atom": {"In–Mo": {"least_angstrom": 2.88, "mean_angstrom": 3.02, "film_atoms": 9, "film_atoms_near_the_least": 8, "near_means_within_angstrom": 0.35}, "In–B": {"least_angstrom": 2.37, "mean_angstrom": 2.73, "film_atoms": 9, "film_atoms_near_the_least": 6, "near_means_within_angstrom": 0.35}}, "in_the_top_angstrom_of_a_cell_of_the_bare_face": "1 Mo and 4 B", "area_angstrom2": 86.2, "film_principal_strains": [0.0228, -0.0138], "angle_as_laid_between_film_shortest_in_plane_bond_and_face_shortest_repeat_degrees": 90.0, "k_mesh": [4, 2, 1], "crystals": ["MoB₂ is indexed in R-3m, with a = 3.010 Å, c = 20.848 Å, as DFT relaxed it. It started from the Materials Project's entry mp-2331, which PET-MAD relaxed first."], "structure_relaxed_by_PET_MAD": {"cell_angstrom": [[-6.019, 0.0, 0.0], [-3.01, -14.327, 0.0], [0.0, 0.0, 30.287]], "elements": ["Mo", "Mo", "Mo", "Mo", "B", "B", "B", "B", "B", "B", "B", "B", "B", "B", "B", "B", "B", "B", "B", "B", "Mo", "Mo", "Mo", "Mo", "Mo", "Mo", "Mo", "Mo", "B", "B", "B", "B", "B", "B", "B", "B", "B", "B", "B", "B", "B", "B", "B", "B", "Mo", "Mo", "Mo", "Mo", "Mo", "Mo", "Mo", "Mo", "B", "B", "B", "B", "B", "B", "B", "B", "B", "B", "B", "B", "B", "B", "B", "B", "Mo", "Mo", "Mo", "Mo", "Mo", "Mo", "Mo", "Mo", "B", "B", "B", "B", "B", "B", "B", "B", "B", "B", "B", "B", "B", "B", "B", "B", "Mo", "Mo", "Mo", "Mo", "In", "In", "In", "In", "In", "In", "In", "In", "In", "In", "In", "In", "In", "In", "In", "In", "In", "In", "In", "In", "In", "In", "In", "In", "In", "In", "In", "In", "In", "In", "In", "In", "In", "In", "In", "In"], "positions_angstrom": [[-4.514, -0.829, 5.5], [-1.504, -0.829, 5.5], [-4.514, -7.993, 5.5], [-7.524, -7.993, 5.5], [-6.019, -6.338, 5.688], [-3.009, -6.338, 5.688], [-6.019, -13.501, 5.688], [-3.009, -13.501, 5.688], [-4.514, -2.953, 6.178], [-1.504, -2.953, 6.178], [-4.514, -10.116, 6.178], [-7.523, -10.116, 6.178], [-6.018, -2.216, 6.463], [-3.009, -2.216, 6.463], [-6.018, -9.379, 6.463], [-3.009, -9.379, 6.463], [-4.514, -5.964, 6.361], [-1.505, -5.964, 6.361], [-4.514, -13.128, 6.361], [-7.524, -13.128, 6.361], [-6.019, -4.379, 7.095], [-3.009, -4.379, 7.095], [-6.019, -11.542, 7.095], [-3.009, -11.542, 7.095], [-6.019, -0.249, 7.822], [-3.009, -0.249, 7.822], [-6.019, -7.413, 7.822], [-3.009, -7.413, 7.822], [-4.514, -5.731, 8.251], [-1.505, -5.731, 8.251], [-4.514, -12.895, 8.251], [-7.524, -12.895, 8.251], [-6.019, -2.383, 8.394], [-3.009, -2.383, 8.394], [-6.019, -9.546, 8.394], [-3.009, -9.546, 8.394], [-4.514, -1.586, 9.05], [-1.505, -1.586, 9.05], [-4.514, -8.75, 9.05], [-7.524, -8.75, 9.05], [-6.019, -5.473, 9.107], [-3.009, -5.473, 9.107], [-6.019, -12.636, 9.107], [-3.009, -12.636, 9.107], [-4.514, -3.739, 9.582], [-1.505, -3.739, 9.582], [-4.514, -10.902, 9.582], [-7.524, -10.902, 9.582], [-4.515, -6.775, 10.38], [-1.503, -6.775, 10.38], [-4.512, -13.934, 10.393], [-7.524, -13.934, 10.393], [-6.02, -5.064, 10.825], [-3.01, -5.062, 10.824], [-6.02, -12.23, 10.841], [-3.01, -12.228, 10.84], [-4.511, -1.774, 10.894], [-1.507, -1.774, 10.895], [-4.515, -8.941, 10.892], [-7.523, -8.941, 10.891], [-6.019, -0.963, 11.563], [-3.01, -0.957, 11.581], [-6.019, -8.127, 11.56], [-3.01, -8.124, 11.56], [-4.516, -4.797, 11.671], [-1.503, -4.797, 11.671], [-4.514, -11.966, 11.691], [-7.524, -11.965, 11.69], [-6.019, -3.117, 12.094], [-3.009, -3.106, 12.109], [-6.018, -10.275, 12.118], [-3.009, -10.271, 12.116], [-6.017, -6.14, 12.901], [-3.008, -6.144, 12.851], [-6.018, -13.308, 12.92], [-3.007, -13.316, 12.919], [-4.519, -4.494, 13.463], [-1.5, -4.496, 13.463], [-4.512, -11.636, 13.484], [-7.527, -11.635, 13.483], [-6.018, -1.199, 13.398], [-3.01, -1.176, 13.46], [-6.02, -8.336, 13.399], [-3.011, -8.318, 13.412], [-4.518, -0.41, 13.922], [-1.502, -0.41, 13.92], [-4.512, -7.546, 13.886], [-7.531, -7.547, 13.885], [-6.019, -4.172, 14.176], [-3.01, -4.189, 14.169], [-6.02, -11.318, 14.214], [-3.01, -11.325, 14.203], [-4.523, -2.53, 14.608], [-1.494, -2.53, 14.606], [-4.516, -9.633, 14.596], [-7.523, -9.633, 14.596], [-9.028, -7.701, 16.276], [-6.019, -7.066, 15.877], [-9.028, -4.651, 16.52], [-9.037, -10.962, 16.737], [-6.029, -10.138, 17.037], [-9.022, -14.546, 15.952], [-12.028, -13.039, 16.015], [-6.026, -3.406, 16.907], [-12.037, -15.881, 16.868], [-9.034, -7.395, 19.287], [-6.068, -5.797, 18.695], [-9.121, -4.268, 19.513], [-9.036, -10.535, 19.625], [-12.022, -8.682, 19.581], [-9.022, -13.55, 18.795], [-12.043, -12.103, 19.417], [-9.003, -16.604, 19.594], [-12.006, -15.157, 19.605], [-10.838, -7.248, 22.088], [-7.828, -5.657, 22.088], [-10.838, -4.065, 22.088], [-10.838, -10.432, 22.088], [-7.828, -8.84, 22.088], [-10.838, -13.616, 22.088], [-7.828, -12.024, 22.088], [-10.838, -16.8, 22.088], [-7.828, -15.208, 22.088], [-9.64, -8.84, 24.787], [-6.63, -7.248, 24.787], [-9.64, -5.657, 24.787], [-9.64, -12.024, 24.787], [-12.649, -10.432, 24.787], [-9.64, -15.208, 24.787], [-12.649, -13.616, 24.787], [-6.63, -4.065, 24.787], [-12.649, -16.8, 24.787]]}, "structure_relaxed_by_DFT": {"cell_angstrom": [[-6.019, 0.0, 0.0], [-3.01, -14.327, 0.0], [0.0, 0.0, 30.287]], "elements": ["Mo", "Mo", "Mo", "Mo", "B", "B", "B", "B", "B", "B", "B", "B", "B", "B", "B", "B", "B", "B", "B", "B", "Mo", "Mo", "Mo", "Mo", "Mo", "Mo", "Mo", "Mo", "B", "B", "B", "B", "B", "B", "B", "B", "B", "B", "B", "B", "B", "B", "B", "B", "Mo", "Mo", "Mo", "Mo", "Mo", "Mo", "Mo", "Mo", "B", "B", "B", "B", "B", "B", "B", "B", "B", "B", "B", "B", "B", "B", "B", "B", "Mo", "Mo", "Mo", "Mo", "Mo", "Mo", "Mo", "Mo", "B", "B", "B", "B", "B", "B", "B", "B", "B", "B", "B", "B", "B", "B", "B", "B", "Mo", "Mo", "Mo", "Mo", "In", "In", "In", "In", "In", "In", "In", "In", "In", "In", "In", "In", "In", "In", "In", "In", "In", "In", "In", "In", "In", "In", "In", "In", "In", "In", "In", "In", "In", "In", "In", "In", "In", "In", "In", "In"], "positions_angstrom": [[-4.514, -0.829, 5.5], [-1.504, -0.829, 5.5], [-4.514, -7.993, 5.5], [-7.524, -7.993, 5.5], [-6.019, -6.338, 5.688], [-3.009, -6.338, 5.688], [-6.019, -13.501, 5.688], [-3.009, -13.501, 5.688], [-4.514, -2.953, 6.178], [-1.504, -2.953, 6.178], [-4.514, -10.116, 6.178], [-7.523, -10.116, 6.178], [-6.018, -2.216, 6.463], [-3.009, -2.216, 6.463], [-6.018, -9.379, 6.463], [-3.009, -9.379, 6.463], [-4.514, -5.964, 6.361], [-1.505, -5.964, 6.361], [-4.514, -13.128, 6.361], [-7.524, -13.128, 6.361], [-6.019, -4.379, 7.095], [-3.009, -4.379, 7.095], [-6.019, -11.542, 7.095], [-3.009, -11.542, 7.095], [-6.019, -0.249, 7.822], [-3.009, -0.249, 7.822], [-6.019, -7.413, 7.822], [-3.009, -7.413, 7.822], [-4.514, -5.731, 8.251], [-1.505, -5.731, 8.251], [-4.514, -12.895, 8.251], [-7.524, -12.895, 8.251], [-6.019, -2.383, 8.394], [-3.009, -2.383, 8.394], [-6.019, -9.546, 8.394], [-3.009, -9.546, 8.394], [-4.514, -1.586, 9.05], [-1.505, -1.586, 9.05], [-4.514, -8.75, 9.05], [-7.524, -8.75, 9.05], [-6.019, -5.473, 9.107], [-3.009, -5.473, 9.107], [-6.019, -12.636, 9.107], [-3.009, -12.636, 9.107], [-4.514, -3.739, 9.582], [-1.505, -3.739, 9.582], [-4.514, -10.902, 9.582], [-7.524, -10.902, 9.582], [-4.514, -6.778, 10.392], [-1.502, -6.778, 10.393], [-4.514, -13.939, 10.401], [-7.522, -13.939, 10.401], [-6.018, -5.057, 10.815], [-3.009, -5.053, 10.814], [-6.019, -12.22, 10.822], [-3.009, -12.22, 10.82], [-4.51, -1.778, 10.887], [-1.508, -1.778, 10.887], [-4.513, -8.941, 10.885], [-7.522, -8.94, 10.885], [-6.019, -0.982, 11.543], [-3.008, -0.976, 11.569], [-6.018, -8.142, 11.549], [-3.008, -8.14, 11.549], [-4.515, -4.789, 11.669], [-1.502, -4.789, 11.669], [-4.511, -11.956, 11.675], [-7.525, -11.955, 11.675], [-6.019, -3.116, 12.109], [-3.009, -3.108, 12.135], [-6.018, -10.273, 12.128], [-3.008, -10.274, 12.127], [-6.018, -6.123, 12.895], [-3.008, -6.128, 12.852], [-6.018, -13.287, 12.897], [-3.009, -13.3, 12.894], [-4.514, -4.484, 13.462], [-1.502, -4.484, 13.46], [-4.508, -11.625, 13.461], [-7.527, -11.626, 13.463], [-6.018, -1.201, 13.376], [-3.008, -1.166, 13.439], [-6.016, -8.347, 13.398], [-3.007, -8.316, 13.4], [-4.519, -0.401, 13.872], [-1.497, -0.4, 13.872], [-4.51, -7.548, 13.864], [-7.523, -7.546, 13.866], [-6.018, -4.168, 14.193], [-3.009, -4.183, 14.181], [-6.018, -11.306, 14.197], [-3.008, -11.322, 14.198], [-4.52, -2.49, 14.552], [-1.498, -2.495, 14.558], [-4.51, -9.627, 14.557], [-7.523, -9.624, 14.556], [-9.014, -7.728, 16.303], [-6.0, -6.817, 15.867], [-9.022, -4.689, 16.496], [-9.014, -11.097, 16.669], [-6.016, -10.035, 16.984], [-9.017, -14.507, 15.966], [-12.022, -13.025, 16.01], [-6.015, -3.527, 16.794], [-12.035, -15.905, 16.841], [-9.027, -7.421, 19.314], [-6.048, -5.746, 18.99], [-9.092, -4.273, 19.441], [-9.082, -10.556, 19.519], [-12.03, -8.761, 19.54], [-9.001, -13.672, 18.972], [-12.047, -12.153, 19.314], [-9.04, -16.792, 19.517], [-12.048, -15.222, 19.559], [-10.869, -7.279, 21.964], [-7.86, -5.687, 21.964], [-10.869, -4.095, 21.964], [-10.869, -10.462, 21.964], [-7.86, -8.871, 21.964], [-10.869, -13.646, 21.964], [-7.86, -12.054, 21.964], [-10.869, -16.83, 21.964], [-7.86, -15.238, 21.964], [-9.671, -8.871, 24.663], [-6.662, -7.279, 24.663], [-9.671, -5.687, 24.663], [-9.671, -12.054, 24.663], [-12.681, -10.462, 24.663], [-9.671, -15.238, 24.663], [-12.681, -13.646, 24.663], [-6.662, -4.095, 24.663], [-12.681, -16.83, 24.663]]}, "work_of_adhesion_is_capped": "The calculated work to part is larger than the metal's own work of cohesion, so the work of adhesion is the latter. The work to part is the interface's, and a margin of under about 0.1 J/m² doesn't settle which would break first.", "run_times": ["search of a film's placings with PET-MAD (132 atoms): 168 s on 16 vCPUs (AMD EPYC).", "r²SCAN+rVV10 relaxation of a slab, 5 runs (36 to 132 atoms): 57 to 358 s each on 16 vCPUs (AMD EPYC)."]}